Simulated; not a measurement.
{"material": "amorphous SiO₂/largely crystalline HfO₂ with an oxide layer of 75% Pb and 25% Sc", "family": "dipole layers between amorphous silica and largely crystalline hafnia", "design": {"dopant": "Sc", "codopant": "Pb", "share": 75}, "added_cations_1e14_per_cm2": {"Pb": 5.44, "Sc": 1.81}, "method": "Learned potentials made this structure. NEP89 quenched the two films, and PET-MAD relaxed them, and then, with every mass set to 25 u, melted the middle of the stack at 5000 K, held it at 3200 K for 4.5 ps, cooled it to 1400 K in 9 ps and then to 100 K, and relaxed it. r²SCAN at 500 eV (PAW, Γ point, dipole correction) then relaxed it for up to 12 steps, towards 0.12 eV/Å. Atoms tagged 0 stayed where the potentials put them, and those tagged 2 moved as one body. The undoped stacks' and crystalline oxides' values were calculated beforehand in the DFT code, with the same PAW files. A threshold shift is the vacuum step of a blank, which is the same stack with a layer of HfO₂, less this stack's.", "check_against_measurements": "This method missed its check: for six elements, differences between mean shifts were 0.32 V off, where 0.25 was allowed and predicting no change gives 0.44. That supports a large change's direction, and not its size. The other quantities are unchecked. No measured shift was compared for Pb. Measured with Sc alone, in other stacks: −0.05 V for a whole film of its oxide, with fixed charge taken out (Adachi et al., ECS Transactions 11(4), 157, 2007).", "limits": "There is no silicon channel, gate metal or fixed charge, and the layer was put at the interface by hand. The potentials have no explicit long-range electrostatics. PET-MAD's energies favour large dipoles more than r²SCAN's do, so it probably exaggerates differences between layers. The slab's free faces can set its gap. The melt's height is fixed by an assumed volume for each oxide, which the added thickness mostly repeats.", "note": "This is one small glass. Its step scatters from glass to glass by 0.6 to 1.2 V, depending on the layer, so only the mean of many is a prediction. A state's shares are as the DFT code divides it among the atoms, and another division would give other shares.", "zero_of_the_shifts": "The blank only adds HfO₂ to HfO₂, which should shift nothing, yet its vacuum step lies 0.26 ± 0.05 V from that of the stack with no layer, for an unknown cause. So the zero of these shifts is unsure by about that much, and those from the blank were mostly more negative than the measured ones.", "threshold_shift_of_all_cells_V": {"mean": -0.781, "standard_error": 0.069, "cells": 127, "mean_from_the_stack_with_no_layer": -0.507}, "r2SCAN": {"vacuum_step_hafnia_less_silica_eV": -1.446, "slab_gap_eV": 3.461, "highest_filled_state_shares": {"O": 0.75, "Si": 0.0, "Hf": 0.02, "Pb": 0.21, "Sc": 0.01}, "lowest_empty_state_shares": {"O": 0.42, "Si": 0.01, "Hf": 0.07, "Pb": 0.49, "Sc": 0.01}, "threshold_shift_V": -0.162, "largest_force_left_eV_per_angstrom": 0.595, "dopants": {"Pb": {"effective_coordination_number": 3.88, "oxygen_bond_angstrom": 2.429, "share_of_its_oxygens_on_Si": 0.25, "share_of_its_oxygens_on_Hf": 0.83}, "Sc": {"effective_coordination_number": 4.32, "oxygen_bond_angstrom": 2.014, "share_of_its_oxygens_on_Si": 0.33, "share_of_its_oxygens_on_Hf": 0.56}}, "Si_O_Si_bridges": 43, "oxygens_on_one_Si": 10, "O_O_bonds": 0}, "structure_from_the_learned_potentials": {"cell_angstrom": [10.5, 10.5, 29.0], "elements": "O O O Si O Si O Si O O O Si Si O Si O Si O O Si O O O Si Si O O O Si Si O Si O Si O Si O Si O Si O O Si O Si O O O O Si O O O O O O O O O O Si O Si O Si O O O O O Si O Hf Hf O Hf O O O O O O Hf O Hf Hf O Hf O Hf O O O O O Hf Hf Hf O O Hf O Hf O O O O Hf Hf O O O Hf O O O Hf O O Hf O O O Hf O O O O O O Hf O Hf O O O Hf O O Hf O O Hf O Pb O O Pb Pb Pb O O O Pb Pb O Sc O O O Sc", "tags": "11101001101000111110100100000011100101010110010010110101001111001000111022211212212212111122111211121212112121212212112221222121211121221212122111111111111111111", "positions_angstrom": [[2.734, 5.804, 9.871], [6.447, 2.198, 11.821], [4.664, 0.234, 9.712], [3.048, 6.274, 8.339], [6.757, 8.547, 9.522], [3.704, 4.766, 5.874], [3.866, 1.414, 7.384], [3.52, 10.161, 10.733], [0.747, 8.302, 15.312], [5.513, 8.206, 5.259], [5.444, 6.636, 10.327], [8.765, 9.824, 6.192], [5.03, 0.634, 8.201], [2.208, 0.648, 5.435], [0.31, 9.817, 15.018], [3.93, 8.689, 11.33], [5.68, 7.457, 8.891], [10.314, 10.38, 9.907], [8.499, 1.667, 9.707], [8.962, 6.721, 6.383], [7.389, 0.088, 13.825], [8.94, 5.704, 7.663], [10.147, 10.12, 5.347], [4.927, 7.45, 11.687], [7.987, 1.631, 8.178], [7.657, 6.452, 5.412], [0.04, 3.918, 8.82], [5.44, 9.821, 7.31], [5.764, 9.775, 5.702], [8.961, 4.293, 8.459], [3.164, 0.717, 11.888], [8.647, 10.257, 12.858], [1.168, 1.57, 8.443], [3.611, 1.467, 5.784], [2.461, 5.691, 5.271], [7.428, 8.203, 10.996], [8.666, 0.412, 7.382], [8.344, 5.271, 11.273], [1.766, 6.825, 7.518], [1.085, 0.01, 8.891], [6.324, 6.992, 7.456], [8.183, 4.488, 9.844], [3.156, 4.436, 10.672], [6.371, 1.542, 8.251], [6.106, 6.777, 5.851], [9.801, 9.589, 13.746], [8.414, 3.063, 7.529], [5.112, 5.533, 5.448], [2.283, 9.875, 9.738], [1.471, 6.856, 5.909], [8.368, 9.384, 11.533], [0.368, 2.293, 10.814], [4.819, 0.511, 5.107], [2.509, 4.539, 12.169], [8.879, 8.308, 6.788], [4.735, 4.074, 10.711], [3.632, 4.993, 7.494], [3.628, 3.132, 5.461], [4.355, 6.479, 12.817], [9.681, 4.989, 12.1], [9.69, 1.19, 10.671], [8.324, 6.868, 10.92], [1.202, 9.896, 5.854], [1.726, 8.403, 5.374], [5.835, 3.69, 11.83], [1.096, 9.805, 7.458], [4.09, 7.516, 8.537], [7.354, 10.024, 5.375], [6.973, 4.824, 12.042], [2.516, 3.283, 9.766], [1.027, 2.826, 9.437], [10.402, 6.494, 5.641], [3.99, 9.289, 23.459], [9.247, 9.284, 23.471], [5.137, 0.536, 23.893], [3.955, 9.413, 19.916], [1.304, 4.069, 20.163], [0.211, 2.284, 22.074], [2.485, 9.398, 18.623], [5.463, 5.788, 22.074], [5.133, 4.039, 23.888], [4.433, 0.884, 14.427], [3.986, 5.786, 23.458], [7.993, 2.284, 21.888], [6.084, 1.653, 13.721], [1.328, 0.536, 22.356], [6.782, 0.682, 20.201], [0.636, 9.165, 19.329], [1.621, 0.24, 14.685], [0.805, 5.762, 19.011], [0.214, 9.286, 22.076], [7.988, 5.788, 21.887], [1.262, 0.625, 20.223], [9.351, 5.75, 19.048], [4.186, 7.581, 20.476], [1.323, 7.535, 22.352], [6.234, 3.781, 16.68], [2.404, 2.292, 19.744], [3.541, 8.231, 16.281], [2.697, 0.541, 23.831], [2.744, 3.974, 16.781], [10.39, 7.53, 23.886], [3.976, 5.704, 19.978], [5.133, 7.536, 23.889], [4.053, 3.647, 20.087], [2.089, 5.929, 14.692], [7.951, 0.536, 23.849], [7.426, 5.644, 19.467], [3.988, 2.286, 23.461], [4.054, 1.019, 19.726], [2.736, 5.783, 21.869], [7.459, 5.186, 17.362], [1.324, 4.034, 22.354], [2.742, 9.297, 21.871], [2.704, 3.232, 14.913], [5.468, 9.289, 22.079], [5.567, 2.366, 19.44], [6.778, 3.912, 20.256], [2.694, 4.037, 23.827], [9.245, 2.282, 23.471], [0.208, 5.783, 22.071], [7.069, 7.488, 20.269], [7.948, 7.537, 23.844], [6.578, 4.037, 22.37], [10.39, 4.033, 23.888], [5.524, 5.887, 18.765], [2.741, 2.284, 21.87], [9.232, 1.109, 12.213], [2.694, 7.538, 23.821], [7.87, 8.515, 17.657], [7.414, 9.269, 19.489], [9.303, 10.08, 19.349], [9.242, 5.782, 23.47], [4.99, 3.521, 13.257], [7.947, 4.035, 23.844], [7.997, 9.294, 21.888], [3.663, 4.987, 13.961], [10.394, 0.533, 23.891], [1.131, 7.473, 20.281], [6.583, 0.537, 22.373], [6.318, 8.123, 12.183], [5.467, 2.286, 22.08], [6.578, 7.537, 22.371], [0.993, 5.109, 17.072], [5.512, 7.374, 16.924], [7.045, 2.361, 18.019], [2.004, 2.49, 17.828], [3.345, 10.45, 16.507], [9.148, 6.912, 16.648], [7.874, 0.217, 16.415], [4.607, 4.955, 15.835], [10.008, 10.489, 16.256], [4.607, 3.055, 17.64], [8.955, 1.927, 19.751], [0.862, 6.316, 12.536], [6.884, 2.662, 15.196], [1.91, 7.122, 16.322], [0.454, 7.681, 17.897], [2.877, 5.816, 18.354], [5.504, 9.298, 18.659], [2.746, 1.52, 13.641]]}, "structure_after_r2SCAN": {"cell_angstrom": [10.5, 10.5, 29.0], "elements": "O O O Si O Si O Si O O O Si Si O Si O Si O O Si O O O Si Si O O O Si Si O Si O Si O Si O Si O Si O O Si O Si O O O O Si O O O O O O O O O O Si O Si O Si O O O O O Si O Hf Hf O Hf O O O O O O Hf O Hf Hf O Hf O Hf O O O O O Hf Hf Hf O O Hf O Hf O O O O Hf Hf O O O Hf O O O Hf O O Hf O O O Hf O O O O O O Hf O Hf O O O Hf O O Hf O O Hf O Pb O O Pb Pb Pb O O O Pb Pb O Sc O O O Sc", "tags": "11101001101000111110100100000011100101010110010010110101001111001000111022211212212212111122111211121212112121212212112221222121211121221212122111111111111111111", "positions_angstrom": [[2.71, 5.782, 9.85], [6.398, 2.073, 11.658], [4.658, 0.171, 9.689], [3.048, 6.274, 8.339], [6.734, 8.482, 9.557], [3.704, 4.766, 5.874], [3.866, 1.414, 7.384], [3.514, 10.046, 10.667], [0.67, 7.797, 14.894], [5.513, 8.206, 5.259], [5.431, 6.546, 10.3], [8.765, 9.824, 6.192], [5.03, 0.634, 8.201], [2.208, 0.648, 5.435], [0.342, 9.363, 14.992], [3.938, 8.599, 11.305], [5.671, 7.411, 8.894], [10.339, 10.32, 9.938], [8.511, 1.613, 9.708], [8.962, 6.721, 6.383], [7.249, -0.089, 13.669], [8.94, 5.704, 7.663], [10.147, 10.12, 5.347], [4.893, 7.333, 11.67], [7.987, 1.631, 8.178], [7.657, 6.452, 5.412], [0.04, 3.918, 8.82], [5.44, 9.821, 7.31], [5.764, 9.775, 5.702], [8.961, 4.293, 8.459], [3.096, 0.61, 11.783], [8.595, 10.136, 12.836], [1.123, 1.524, 8.457], [3.611, 1.467, 5.784], [2.461, 5.691, 5.271], [7.404, 8.089, 11.012], [8.666, 0.412, 7.382], [8.287, 5.166, 11.302], [1.766, 6.825, 7.518], [1.086, -0.037, 8.899], [6.324, 6.992, 7.456], [8.184, 4.428, 9.851], [3.121, 4.385, 10.592], [6.371, 1.542, 8.251], [6.106, 6.777, 5.851], [9.622, 9.488, 13.901], [8.414, 3.063, 7.529], [5.112, 5.533, 5.448], [2.281, 9.741, 9.678], [1.471, 6.856, 5.909], [8.395, 9.248, 11.504], [0.349, 2.268, 10.817], [4.819, 0.511, 5.107], [2.42, 4.445, 12.058], [8.879, 8.308, 6.788], [4.701, 4.034, 10.628], [3.632, 4.993, 7.494], [3.628, 3.132, 5.461], [4.26, 6.357, 12.774], [9.589, 4.917, 12.191], [9.697, 1.134, 10.674], [8.294, 6.756, 10.939], [1.202, 9.896, 5.854], [1.726, 8.403, 5.374], [5.788, 3.557, 11.727], [1.096, 9.805, 7.458], [4.09, 7.516, 8.537], [7.354, 10.024, 5.375], [6.913, 4.691, 12.035], [2.498, 3.24, 9.674], [0.996, 2.794, 9.427], [10.402, 6.494, 5.641], [3.48, 9.006, 23.102], [8.737, 9.001, 23.114], [4.627, 0.253, 23.536], [3.428, 9.086, 19.602], [0.792, 3.728, 19.835], [-0.299, 2.001, 21.717], [2.075, 9.023, 18.181], [4.952, 5.505, 21.716], [4.623, 3.756, 23.531], [4.36, 0.638, 14.274], [3.476, 5.502, 23.101], [7.483, 2.001, 21.531], [5.972, 1.442, 13.532], [0.818, 0.253, 21.999], [6.272, 0.378, 19.9], [0.148, 8.941, 18.676], [1.586, -0.146, 14.666], [0.35, 5.472, 18.774], [-0.296, 9.002, 21.718], [7.478, 5.504, 21.53], [0.791, 0.298, 19.818], [8.922, 5.523, 18.841], [3.735, 7.278, 20.2], [0.813, 7.252, 21.995], [5.968, 3.433, 16.476], [1.893, 1.979, 19.374], [3.371, 7.921, 16.04], [2.187, 0.258, 23.474], [2.365, 3.742, 16.482], [9.88, 7.247, 23.529], [3.619, 5.418, 19.618], [4.622, 7.253, 23.532], [3.545, 3.367, 19.744], [2.019, 5.453, 14.845], [7.441, 0.253, 23.492], [7.006, 5.392, 19.218], [3.477, 2.002, 23.103], [3.557, 0.698, 19.404], [2.226, 5.499, 21.512], [7.179, 4.849, 17.146], [0.814, 3.751, 21.996], [2.232, 9.014, 21.514], [2.562, 2.933, 14.644], [4.958, 9.006, 21.722], [5.059, 2.057, 19.159], [6.258, 3.658, 19.918], [2.183, 3.754, 23.47], [8.735, 1.998, 23.113], [-0.302, 5.5, 21.713], [6.603, 7.237, 19.934], [7.438, 7.253, 23.487], [6.068, 3.753, 22.013], [9.88, 3.75, 23.531], [5.144, 5.655, 18.393], [2.23, 2.001, 21.513], [9.278, 0.961, 12.226], [2.184, 7.255, 23.464], [7.544, 8.225, 17.33], [6.907, 9.014, 19.152], [8.778, 9.945, 18.868], [8.732, 5.499, 23.112], [4.909, 3.355, 13.124], [7.437, 3.752, 23.487], [7.487, 9.01, 21.531], [3.572, 4.745, 13.804], [9.884, 0.25, 23.534], [0.603, 7.336, 19.885], [6.072, 0.254, 22.016], [6.296, 7.972, 12.201], [4.957, 2.003, 21.723], [6.067, 7.254, 22.014], [0.503, 4.712, 16.9], [5.321, 6.976, 16.396], [6.649, 2.002, 17.832], [1.635, 2.181, 17.448], [3.435, 10.154, 16.389], [8.814, 6.352, 16.286], [8.032, -0.18, 16.381], [4.498, 4.705, 15.635], [10.228, 9.772, 16.463], [4.25, 2.77, 17.348], [8.489, 1.771, 19.398], [0.748, 6.236, 12.667], [6.732, 2.428, 15.012], [1.733, 6.847, 16.272], [0.049, 7.23, 17.498], [2.466, 5.569, 18.027], [5.038, 9.023, 18.372], [2.612, 1.197, 13.58]]}, "run_times": ["melt and quench of 2 cells with the learned potential PET-MAD, 64 runs (161 atoms): 2,574 to 8,389 s each on 4 vCPUs (AMD EPYC, Intel Xeon).", "r²SCAN relaxation, 128 runs (161 atoms): 114 to 1,259 s each on 16 vCPUs (AMD EPYC, Intel Xeon).", "HSE06 single point, 4 runs (161 atoms): 429 to 962 s each on 16 vCPUs (AMD EPYC, Intel Xeon)."]}